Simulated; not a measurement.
{"title": "SnCl₄(g) → SnCl₃* + Cl*, at whichever two nearby dimer atoms give the lowest path (bare Si and bare Si) on Si(001)-2×1", "sort": "dissociative adsorption", "process": "epitaxy on Si from the vapour, or its doping, pretreatment or contamination", "equation": "SnCl₄(g) → SnCl₃* + Cl*", "surface": "Si(001)-2×1: rows of dimers, eight to a cell. It is clean. The site is whichever two nearby dimer atoms give the lowest path (Si and Si), which are bare. In the equation, * marks a group on the surface.", "molecules": ["tin tetrachloride"], "series": [{"series": "dissociative adsorption, as the reaction changes (crystal: Si; face: (001)-2×1; cover of the other sites: none; at whichever two nearby dimer atoms give the lowest path (bare Si and bare Si))", "what_changes": "the reaction", "here": "SnCl₄(g) → SnCl₃* + Cl*"}, {"series": "dissociative adsorption, as the crystal changes (reaction: SnCl₄(g) → SnCl₃* + Cl*; face: (001)-2×1; cover of the other sites: none; site: whichever two nearby dimer atoms give the lowest path)", "what_changes": "the crystal", "here": "Si, at whichever two nearby dimer atoms give the lowest path (bare Si and bare Si)"}], "method": {"slab": "The slab has 7 atomic layers, and was built at the bulk's r²SCAN+rVV10 lattice constants. Its lowest two layers are held, as is the underside's ending of H. The top's reconstruction and cover were chosen, and weren't tested against others. For this record DFT relaxed all but the 64 held atoms of the slab's 144 (Si₁₁₂H₃₂), in a periodic cell of 15.37 by 15.37 Å at 90° (2.36 nm²) that is 27.5 Å high.", "dft": "Plane-wave PAW DFT in our DFT code, with a cutoff of 510 eV (around which the plane waves fade out), the single k-point (0.25, 0.25), Gaussian smearing of 0.02 eV and a dipole correction. Each gas is one molecule in a box, at the same cutoff. Structures were converged on r²SCAN+rVV10's own forces, to 0.03 eV/Å unless a doubt says otherwise, by our optimiser, in which a learned potential only chooses the next point. Each energy is then a single point with a search for lower electronic states, magnetic ones included. The values in HSE06-D3(BJ), rev-vdW-DF2 and RPBE are such single points on r²SCAN+rVV10's structures, and not those methods' own minima or saddles. RPBE has no dispersion term, so can put a state that dispersion binds, as it does a large adsorbed molecule, far too high.", "search": "Paths were searched with the potential PET-MAD (PET-MAD-S 1.6, learned from r²SCAN without spin), with D3(BJ) added. From 10 choices of reacting atoms it relaxed 240 poses with the bonds half made, tried to climb from 48 of them to saddles, and drove the bonds from 30 other starts, and found 6 paths, repeats included. The choices were of these sorts: the two halves go to the two atoms of one dimer; the two halves go to neighbouring atoms of two dimers in one row; the two halves go to facing atoms of two dimer rows; the two halves go to opposite ends of two neighbouring dimers. One of the lowest paths was then tried in DFT. A lower path, or another reaction altogether, may exist. Any barrier between the gas and the path's start wasn't searched for in DFT.", "zero_point_terms": "They are harmonic, from the vibrations of 11 atoms at and around the reacting bonds, with all the others held. Each is for r²SCAN+rVV10's own states, and needn't suit a method whose value is between others. ", "warnings": "The optimiser's points go through the program's interface for dynamics, which can warn of a trajectory's energy whenever the search jumps to an unrelated structure. A real change of electronic state at a given structure shows against its single point, and is then listed as a doubt."}, "known_errors": ["This sort of step missed our check against measurements. Against 3 measured activation energies of hydrides' and HCl's sticking on Si(001) and Ge(001), with zero-point terms added and the lowest of our mechanisms for each, r²SCAN+rVV10 was off by 0.33 eV on average (98% of their mean size), and too low in each. On the same structures the error was 0.26 eV (77%) in HSE06-D3(BJ), 0.21 eV (62%) in rev-vdW-DF2, 0.19 eV (57%) in RPBE. An apparent activation energy of sticking is only a rough measure of the saddle's energy from the gas.", "In 94 random steps of this kind, a second search with two to four times the tries found a path more than 0.1 eV lower, or one with no barrier, in 6, where barriers averaged 1.0 eV. Six slower ones hadn't ended, and neither search can find a mechanism that wasn't among its routes.", "On our structures, mostly of non-metals, VASP's single points repeated 133 of r²SCAN+rVV10's barriers to 0.008 eV on average (1% of their mean size), and 159 reaction energies to 0.012 eV (1%). A finer k-mesh moved such values by under 0.01 eV on average (under 1%), and by 0.17 eV at most.", "Energies are electronic ones, extrapolated to no smearing, with no zero-point, thermal or entropy terms and no spin–orbit coupling. They hold for this slab and coverage, and the slab's size wasn't varied for this case."], "reacting_bonds": {"site_and_mechanism": "the two halves go to the two atoms of one dimer", "bonds_to_form": ["Sn145–Si11", "Cl146–Si12"], "bonds_to_break": ["Sn145–Cl146"]}, "outcome": "No barrier was found along this path. DFT followed it downhill to the reacted state. It starts 0.31 eV below the reactants apart, with the gas's nearest atom 4.1 Å from one of the surface's.", "values": [{"quantity": "barrier from the path's start to its end", "definition": "No saddle was found, in r²SCAN+rVV10. The other methods didn't test that.", "eV": {"r²SCAN+rVV10": 0.0}}, {"quantity": "reaction energy", "definition": "The energy of the path's end less that of the reactants apart. It's negative where the step releases energy. The product is the minimum in which this path ends, and may not be the lowest.", "eV": {"r²SCAN+rVV10": -3.57, "HSE06-D3(BJ)": -3.79, "rev-vdW-DF2": -3.46, "RPBE": -2.42}, "agreement": "The slab's 3 methods with dispersion agree on the sign, and span 0.33 eV, or 9% of r²SCAN+rVV10's value. RPBE, without dispersion, has the same sign as r²SCAN+rVV10.", "zero_point_term_to_add_eV": {"r²SCAN+rVV10": 0.04}}], "notes": ["HSE06-D3(BJ)'s values are less sure, since the program warned of the surface before the step and the path's end (dispersion reference change)."], "states": {"about": "All of these are r²SCAN+rVV10's, unless a key names another method. An atom's number is its place in the cell, and a bonded neighbour is any atom within about 1.3 times the sum of the covalent radii, which at a saddle can be a mere contact. Energies count from the surface before the step, with any arriving gas far away. Bader's charges are left out where their basins were doubtful, and on a slab with covalent bonds between like atoms, where their signs can mislead. Löwdin's are on another scale, and are too positive by the electrons that their orbitals miss, as their mean shows. A slab's gap and edges are those of the whole thin slab at its k-points, surface states and underside included, so they aren't the material's own. Those points omit Γ, so they can overstate even the slab's gap, and serve only to compare states. Where a molecule has no bound empty level, its LUMO is a state of its box. The dipole is the whole cell's, and is positive where its positive end is on top.", "in_order": [{"state": "the surface before the step", "is": "a minimum", "bonded_neighbours_Å": {"Si11": "Si12 2.34, Si23 2.39, Si27 2.39", "Si12": "Si24 2.33, Si28 2.33, Si11 2.34"}, "loewdin_charges_e": {"Si11": -0.12, "Si12": 0.24, "mean of all atoms": 0.04}, "gap_eV": {"r²SCAN+rVV10": 0.58, "HSE06-D3(BJ)": 0.96}, "band_edges_from_the_vacuum_eV": {"r²SCAN+rVV10": {"highest_filled": -5.34, "lowest_empty": -4.76}, "HSE06-D3(BJ)": {"highest_filled": -5.51, "lowest_empty": -4.55}}, "dipole_e_Å": -0.33}, {"state": "the arriving gas", "is": "a molecule of SnCl₄", "lengths_Å": {"Sn145–Cl146": 2.29}, "bonded_neighbours_Å": {"Sn145": "Cl146 2.29, Cl149 2.30, Cl147 2.30, Cl148 2.30", "Cl146": "Sn145 2.29"}, "loewdin_charges_e": {"Sn145": 1.33, "Cl146": -0.27, "mean of all atoms": 0.05}, "homo_lumo_gap_eV": {"r²SCAN+rVV10": 4.75, "HSE06-D3(BJ)": 5.72}}, {"state": "the path's start", "is": "no minimum, but the point from which DFT's free relaxation began, as the potential's search placed it", "energy_eV": -0.31, "lengths_Å": {"Sn145–Si11": 4.14, "Cl146–Si12": 4.25, "Sn145–Cl146": 2.3}}, {"state": "the path's end", "is": "a minimum", "energy_eV": -3.57, "lengths_Å": {"Sn145–Si11": 2.62, "Cl146–Si12": 2.08, "Sn145–Cl146": 4.02}, "bonded_neighbours_Å": {"Si11": "Si23 2.34, Si27 2.34, Si12 2.40, Sn145 2.62", "Si12": "Cl146 2.08, Si24 2.36, Si28 2.36, Si11 2.40", "Sn145": "Cl147 2.32, Cl148 2.36, Cl149 2.60, Si11 2.62", "Cl146": "Si12 2.08"}, "loewdin_charges_e": {"Si11": 0.0, "Si12": 0.38, "Sn145": 0.97, "Cl146": -0.22, "mean of all atoms": 0.04}, "gap_eV": {"r²SCAN+rVV10": 0.64, "HSE06-D3(BJ)": 1.02}, "dipole_e_Å": -0.48, "other_bonds_since_the_reactants": "Si7–Cl149 formed"}]}, "structures": {"about": "Positions in Å of the reacting groups and the atoms that hold them, with the vacuum along +z. The slab is periodic in its plane, so two bonded atoms may be printed a cell apart. The minima and saddles are r²SCAN+rVV10's.", "the path's start": "Si7 8.68 3.84 14.55; Si11 8.31 7.69 15.27; Si12 10.55 7.69 14.55; Si23 7.79 5.87 13.82; Si24 11.43 5.66 13.81; Si27 7.79 9.50 13.82; Si28 11.43 9.72 13.81; Sn145 8.22 7.59 19.41; Cl146 10.41 7.89 18.80; Cl147 8.15 7.51 21.71; Cl148 6.92 9.37 18.75; Cl149 7.39 5.60 18.62", "the path's end": "Si7 8.60 3.89 14.84; Si11 8.53 7.65 14.75; Si12 10.93 7.66 14.91; Si23 7.82 5.73 13.60; Si24 11.44 5.65 13.78; Si27 7.75 9.62 13.76; Si28 11.43 9.68 13.80; Sn145 7.49 6.90 17.03; Cl146 11.44 7.64 16.92; Cl147 8.10 6.98 19.27; Cl148 5.15 7.14 17.10; Cl149 7.54 4.31 16.82"}, "run_times": ["relaxations with the learned potential PET-MAD and D3(BJ) (144 atoms): 34 s on 8 vCPUs (AMD EPYC).", "r²SCAN+rVV10 relaxation in our DFT code, with the learned potential PET-MAD choosing the steps, 8 runs (144 to 149 atoms): 44 to 728 s each on 16 vCPUs (AMD EPYC, Intel Xeon).", "r²SCAN+rVV10 single point in our DFT code, with a search for lower electronic states, 10 runs (144 to 149 atoms): 110 to 307 s each on 16 vCPUs (AMD EPYC, Intel Xeon 6975P-C).", "search for the step's paths with the learned potential PET-MAD and D3(BJ), 2 runs (149 atoms): 3,222 to 3,678 s each on 16 vCPUs (AMD EPYC, Intel Xeon).", "r²SCAN+rVV10 relaxation of a molecule in our DFT code, with the learned potential PET-MAD choosing the steps (5 atoms): 12 s on 8 vCPUs (AMD EPYC).", "r²SCAN+rVV10 single point of a molecule in our DFT code, with a search for lower electronic states (5 atoms): 16 s on 8 vCPUs (AMD EPYC).", "r²SCAN+rVV10 search for saddles and their ends in our DFT code, with the learned potential PET-MAD choosing the steps, 2 runs (149 atoms): 536 to 7,063 s each on 16 vCPUs (AMD EPYC).", "search for the lowest product with the learned potential PET-MAD and D3(BJ) (149 atoms): 626 s on 16 vCPUs (AMD EPYC).", "rev-vdW-DF2 single point of a molecule in our DFT code, with a search for lower electronic states (5 atoms): 15 s on 8 vCPUs (AMD EPYC).", "RPBE single point of a molecule in our DFT code, with a search for lower electronic states (5 atoms): 8 s on 8 vCPUs (AMD EPYC).", "HSE06-D3(BJ) single point of a molecule in our DFT code, with a search for lower electronic states (5 atoms): 21 s on 8 vCPUs (AMD EPYC).", "rev-vdW-DF2 single point in our DFT code, with a search for lower electronic states, 3 runs (144 to 149 atoms): 59 to 164 s each on 16 vCPUs (AMD EPYC).", "RPBE single point in our DFT code, with a search for lower electronic states, 3 runs (144 to 149 atoms): 51 to 93 s each on 16 vCPUs (AMD EPYC).", "HSE06-D3(BJ) single point in our DFT code, with a search for lower electronic states, 3 runs (144 to 149 atoms): 22 to 25 s each on one H200.", "r²SCAN+rVV10 force constants by finite differences in our DFT code, 4 runs (144 to 149 atoms): 368 to 1,420 s each on 16 vCPUs (AMD EPYC, Intel Xeon).", "r²SCAN+rVV10 force constants by finite differences in our DFT code (5 atoms): 138 s on 8 vCPUs (AMD EPYC)."]}